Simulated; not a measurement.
{"material": "ZrO2 with Y on 12.5% of the cation sites, Ti on 6.25% of the cation sites and compensating vacancies on 3.12% of the O sites, stress-free", "series": ["Fluorite oxides with 4 Y on cation sites, 2 Ti on cation sites and 2 anion vacancies, in a cell of 32 formula units, stress-free: the host changes", "ZrO2 with 4 X on cation sites, 2 Ti on cation sites and 2 anion vacancies, in a cell of 32 formula units, stress-free: the element X changes", "ZrO2 with 4 Y on cation sites, 2 X on cation sites and 2 anion vacancies, in a cell of 32 formula units, stress-free: the element X changes", "ZrO2 with 2n Y on cation sites, n Ti on cation sites and n anion vacancies, in a cell of 32 formula units, stress-free: the number n changes"], "method": "Plane-wave PAW DFT in our DFT code, with static nuclei, in a neutral periodic cell of 32 formula units, Zr26Y4Ti2O62. Structures were searched with the learned potential PET-MAD, which also proposed the steps, and relaxed on r²SCAN+rVV10's forces at the k-point (¼, ¼, ¼). Values in r²SCAN, PBEsol and LDA are each relaxed again in that functional, on its own lattice, and HSE06's are single points on the r²SCAN+rVV10 structures. Energies, gaps and charges are taken on four k-points that include Γ, after a search for lower electronic states, which also tries spin in the main method, and in the others if the gap is narrow. A gap is between the last filled and the first empty level there, a defect's included. The smooth cutoff is centred at 570 eV, or 510 eV in HSE06. The cell's edges are free and its angles held, but for the monoclinic phase's own. The polar phase's long axis is a, its polar and spacer layers alternate along b, and its polar axis is c. Space groups are those of the pure oxides. Each phase was tested for a plateau by relaxing its atoms further, towards 0.001 eV/Å, and then its cell if they moved, and any fall of over 0.5 meV per formula unit was kept. The cations are in one fixed quasi-random arrangement. Coordinations are Hoppe's effective ones, with their weighted bond lengths. PET-MAD tried each compensating vacancy or guest anion on each site in turn, separately in each stress-free phase. With several such vacancies that reaches only a few of their arrangements, so a phase's lowest one may lie several to tens of meV per formula unit under the one that is given. The search for the tetragonal phase leans against forms in which Hf and Zr lose their eighth bond, and of two searches for a sevenfold phase, one that keeps it whole is preferred to one that half collapses. Two cells' levels are lined up by the mean electrostatic potential at their O atoms. There is no vibrational, surface or interface energy.", "known_errors": ["The checks against measurements give mean differences, for r²SCAN+rVV10 unless another method is named. Our marks were set beforehand. A value's is in brackets, and changes between compositions or stresses have to be within 50% of their size, with 80% going the right way.", "The polar phase's lattice constants, against measured ones of HfO2 with Ce, Y or Zr and of ZrO2: 0.6% off on 16 values (mark 1%). This met our marks.", "The HSE06 gap, against a film of Hf0.5Zr0.5O2: 6% too high on 1 value (mark 10%). This met our marks.", "The tetragonal phase's energy over the monoclinic's at 0 K, against the heats of that change in hot HfO2 and ZrO2: 28% too high on 2 values (mark 30%); the change is 98% off. This missed our marks.", "Whether the dopants with which one lab found a high remanent polarisation (Y, La, Sr, Ba, Nd, Sm and Er) favour polar over monoclinic HfO2, at 6.25%, more than those with a low one (Al, Ga, In, Mg, Co and Ni): 42 of 42 pairs go the right way. This met our marks. The order within either group wasn't tested.", "Which way HfO2's phases move with more Y, Sr, Ba, Mg or Ce, against experiment: 5 of 6 go the right way. This met our marks. The wrong one is Mg's.", "Other dopants weren't checked, nor the effects of vacancies or strain.", "VASP's r²SCAN+rVV10 differs by 6% on 23 energies (of 36 meV per formula unit on average).", "In undoped crystals, on 33 energies (of 47 meV per formula unit on average), the differences from the RPA are 6% for r²SCAN+rVV10, 33% for r²SCAN, 13% for PBEsol, 35% for LDA and 50% for HSE06.", "A doped cell's stress-free phases are searched twice, the second time harder. So a lower form may remain.", "Another quasi-random arrangement of the dopants changed 84 energies between phases by 24% on average, and 28 meV per formula unit at most."], "doubts": ["Some of these results are doubtful; see the notes after them."], "energy_over_the_polar_phase_meV_per_formula_unit": {"monoclinic (P2₁/c)": {"r²SCAN+rVV10": -10.6, "r²SCAN": -26.9, "PBEsol": -27.9, "LDA": -10.6, "HSE06": -38.8, "methods_agree_on_the_sign": "yes"}, "antipolar orthorhombic (Pbca)": {"r²SCAN+rVV10": -2.5, "r²SCAN": -2.5, "PBEsol": -1.0, "LDA": 2.6, "HSE06": -2.0, "methods_agree_on_the_sign": "no"}, "tetragonal (P4₂/nmc)": {"r²SCAN+rVV10": -29.9, "r²SCAN": -24.0, "PBEsol": -27.4, "LDA": -44.3, "HSE06": -24.9, "methods_agree_on_the_sign": "yes"}}, "lowest_of_these": {"r²SCAN+rVV10": "tetragonal", "r²SCAN": "monoclinic", "PBEsol": "monoclinic or tetragonal (within 2 meV)", "LDA": "tetragonal", "HSE06": "monoclinic"}, "r²SCAN+rVV10_over_the_polar_phase_in_two_other_quasi_random_arrangements_searched_once_meV_per_formula_unit": [{"monoclinic": -31.0, "antipolar": -8.9, "tetragonal": -55.2}, "no polar phase was found"], "changes": {"from": "ZrO2, stress-free", "the monoclinic (P2₁/c) phase's energy over the polar phase's, in meV per formula unit": {"r²SCAN+rVV10": 23.6, "r²SCAN": 23.5, "PBEsol": 24.8, "LDA": 28.9, "HSE06": 23.9, "methods_agree_on_the_sign": "yes"}, "the antipolar orthorhombic (Pbca) phase's energy over the polar phase's, in meV per formula unit": {"r²SCAN+rVV10": 11.3, "r²SCAN": 7.5, "PBEsol": 10.2, "LDA": 15.8, "HSE06": 5.4, "methods_agree_on_the_sign": "yes"}, "the tetragonal (P4₂/nmc) phase's energy over the polar phase's, in meV per formula unit": {"r²SCAN+rVV10": -56.7, "r²SCAN": -54.4, "PBEsol": -53.4, "LDA": -54.4, "HSE06": -56.6, "methods_agree_on_the_sign": "yes"}, "the polar phase's gap, in eV": {"r²SCAN+rVV10": -1.01, "r²SCAN": -1.02, "PBEsol": -0.86, "LDA": -0.88, "HSE06": -0.95, "methods_agree_on_the_sign": "yes"}, "the polar phase's last filled and first empty levels, in eV": {"HSE06": [0.07, -0.88]}}, "phases": {"polar orthorhombic (Pca2₁)": {"search": "PET-MAD relaxed 267 starts, of which 204 kept this phase, and r²SCAN+rVV10 refined 18.", "r²SCAN+rVV10": {"a_b_c_A": [5.228, 5.106, 5.112], "volume_per_cation_site_A3": 34.11, "by_element": {"Y": {"coordination": 6.9, "bond_A": 2.287, "bader_charge_e": 2.25}, "Zr": {"coordination": 6.6, "bond_A": 2.143, "bader_charge_e": 2.68}, "Ti": {"coordination": 5.3, "bond_A": 1.955, "bader_charge_e": 2.33}, "O": {"coordination": 3.3, "bond_A": 2.137, "bader_charge_e": -1.34}}, "mean_anion_shifts_from_fluorite_A": {"tetragonal_along_a": 0.268, "polar_along_c": 0.208, "antipolar_along_c": 0.192}, "rms_shift_from_the_pure_phase_A": 0.28}, "r²SCAN": {"a_b_c_A": [5.244, 5.117, 5.125]}, "PBEsol": {"a_b_c_A": [5.215, 5.094, 5.099]}, "LDA": {"a_b_c_A": [5.167, 5.059, 5.06]}, "gap_eV": {"r²SCAN+rVV10": 3.39, "r²SCAN": 3.38, "PBEsol": 3.01, "LDA": 3.02, "HSE06": 4.57}, "lowest_sites_found": [{"what": "anion vacancy", "bonded_sites": ["Ti", "Ti", "Zr"], "nearest_dopant_A": 2.0, "nearest_vacancy_A": 4.8}, {"what": "anion vacancy", "bonded_sites": ["Zr", "Zr", "Zr"], "nearest_dopant_A": 3.6, "nearest_vacancy_A": 4.8}]}, "monoclinic (P2₁/c)": {"search": "PET-MAD relaxed 171 starts, of which 170 kept this phase, and r²SCAN+rVV10 refined 18.", "r²SCAN+rVV10": {"a_b_c_A": [5.282, 5.167, 5.243], "angles_deg": [90.0, 90.0, 99.1], "volume_per_cation_site_A3": 35.32, "by_element": {"Y": {"coordination": 6.3, "bond_A": 2.252, "bader_charge_e": 2.24}, "Zr": {"coordination": 6.6, "bond_A": 2.138, "bader_charge_e": 2.67}, "Ti": {"coordination": 5.3, "bond_A": 1.955, "bader_charge_e": 2.32}, "O": {"coordination": 3.3, "bond_A": 2.131, "bader_charge_e": -1.34}}}, "r²SCAN": {"a_b_c_A": [5.325, 5.194, 5.243], "angles_deg": [90.0, 90.0, 99.5]}, "PBEsol": {"a_b_c_A": [5.29, 5.169, 5.226], "angles_deg": [90.0, 90.0, 99.7]}, "LDA": {"a_b_c_A": [5.23, 5.124, 5.192], "angles_deg": [90.0, 90.0, 99.5]}, "gap_eV": {"r²SCAN+rVV10": 3.4, "r²SCAN": 3.34, "PBEsol": 2.98, "LDA": 3.02, "HSE06": 4.62}, "last_filled_and_first_empty_levels'_shifts_from_the_polar_phase_eV": {"HSE06": [-0.04, 0.01]}, "lowest_sites_found": [{"what": "anion vacancy", "bonded_sites": ["Ti", "Y", "Zr"], "nearest_dopant_A": 2.1, "nearest_vacancy_A": 2.6}, {"what": "anion vacancy", "bonded_sites": ["Ti", "Y", "Zr"], "nearest_dopant_A": 2.1, "nearest_vacancy_A": 2.6}]}, "antipolar orthorhombic (Pbca)": {"search": "PET-MAD relaxed 171 starts, of which 169 kept this phase, and r²SCAN+rVV10 refined 14.", "r²SCAN+rVV10": {"a_b_c_A": [5.261, 5.066, 5.126], "volume_per_cation_site_A3": 34.16, "by_element": {"Y": {"coordination": 6.6, "bond_A": 2.266, "bader_charge_e": 2.25}, "Zr": {"coordination": 6.6, "bond_A": 2.143, "bader_charge_e": 2.68}, "Ti": {"coordination": 5.3, "bond_A": 1.94, "bader_charge_e": 2.3}, "O": {"coordination": 3.3, "bond_A": 2.132, "bader_charge_e": -1.34}}}, "r²SCAN": {"a_b_c_A": [5.272, 5.08, 5.141]}, "PBEsol": {"a_b_c_A": [5.248, 5.056, 5.115]}, "LDA": {"a_b_c_A": [5.206, 5.019, 5.072]}, "gap_eV": {"r²SCAN+rVV10": 3.22, "r²SCAN": 3.22, "PBEsol": 2.85, "LDA": 2.85, "HSE06": 4.48}, "last_filled_and_first_empty_levels'_shifts_from_the_polar_phase_eV": {"HSE06": [-0.09, -0.18]}, "lowest_sites_found": [{"what": "anion vacancy", "bonded_sites": ["Ti", "Ti", "Zr"], "nearest_dopant_A": 2.0, "nearest_vacancy_A": 2.8}, {"what": "anion vacancy", "bonded_sites": ["Ti", "Y", "Zr"], "nearest_dopant_A": 2.0, "nearest_vacancy_A": 2.8}]}, "tetragonal (P4₂/nmc)": {"search": "PET-MAD relaxed 171 starts, of which 171 kept this phase, and r²SCAN+rVV10 refined 18.", "r²SCAN+rVV10": {"a_b_c_A": [5.149, 5.124, 5.097], "volume_per_cation_site_A3": 33.62, "by_element": {"Y": {"coordination": 7.8, "bond_A": 2.328, "bader_charge_e": 2.26}, "Zr": {"coordination": 6.8, "bond_A": 2.157, "bader_charge_e": 2.69}, "Ti": {"coordination": 4.7, "bond_A": 1.918, "bader_charge_e": 2.33}, "O": {"coordination": 3.4, "bond_A": 2.152, "bader_charge_e": -1.35}}, "rms_shift_from_the_pure_phase_A": 0.24, "share_of_Hf_and_Zr_with_eight_bonds_of_those_that_vacancies_allow": 0.77}, "r²SCAN": {"a_b_c_A": [5.173, 5.133, 5.109]}, "PBEsol": {"a_b_c_A": [5.124, 5.116, 5.084]}, "LDA": {"a_b_c_A": [5.075, 5.071, 5.044]}, "gap_eV": {"r²SCAN+rVV10": 3.75, "r²SCAN": 3.77, "PBEsol": 3.32, "LDA": 3.28, "HSE06": 5.01}, "last_filled_and_first_empty_levels'_shifts_from_the_polar_phase_eV": {"HSE06": [-0.12, 0.32]}, "lowest_sites_found": [{"what": "anion vacancy", "bonded_sites": ["Ti", "Zr", "Zr", "Zr"], "nearest_dopant_A": 2.4, "nearest_vacancy_A": 5.3}, {"what": "anion vacancy", "bonded_sites": ["Zr", "Zr", "Zr", "Zr"], "nearest_dopant_A": 4.0, "nearest_vacancy_A": 5.3}]}, "non-polar orthorhombic (Pbcn)": {"search": "PET-MAD relaxed 387 starts, of which 0 kept this phase, and r²SCAN+rVV10 refined 2.", "not_found": "In r²SCAN+rVV10 it relaxed to a structure nearer to the tetragonal phase. It ended 0.20 Å rms from the pure tetragonal phase, with 1 atom over 0.7 Å from its sites, and 10% of the way to the antipolar phase. That end lies at +3.3 meV per formula unit from the polar phase."}}, "r²SCAN+rVV10_structure_of_the_polar_phase": {"cell_A": [[10.456, 0.0, 0.0], [0.0, 10.213, 0.0], [0.0, 0.0, 10.223]], "fractional_positions": {"Y": "0.0059 0.0022 0.0009; 0.5052 0.4989 0.5033; 0.4913 0.7439 0.7508; 0.7423 0.5004 0.2543", "Zr": "0.0167 0.0067 0.5003; 0.9871 0.2332 0.2465; 0.0066 0.2438 0.7368; 0.0245 0.5136 0.0127; 0.0140 0.5140 0.4869; 0.9802 0.7512 0.2516; 0.9845 0.7398 0.7492; 0.2378 0.0084 0.2515; 0.2371 0.0049 0.7507; 0.2421 0.2476 0.9903; 0.2647 0.2481 0.4884; 0.2352 0.5132 0.7382; 0.2689 0.7405 0.9984; 0.2675 0.7476 0.5008; 0.5110 0.0087 0.0068; 0.5128 0.0073 0.5032; 0.4821 0.2416 0.7537; 0.5160 0.5056 0.9971; 0.4875 0.7350 0.2496; 0.7329 0.0035 0.2555; 0.7355 0.0113 0.7521; 0.7519 0.2367 0.0076; 0.7676 0.2435 0.5057; 0.7381 0.5071 0.7466; 0.7645 0.7341 0.9974; 0.7607 0.7409 0.5015", "Ti": "0.2317 0.5342 0.2558; 0.4963 0.2322 0.2559", "O": "0.1343 0.1447 0.1261; 0.1168 0.1486 0.3763; 0.1407 0.1400 0.6223; 0.1175 0.1370 0.8698; 0.1755 0.4035 0.1249; 0.1759 0.4124 0.3858; 0.0880 0.3922 0.6282; 0.1147 0.3783 0.8779; 0.1300 0.6467 0.1315; 0.1188 0.6478 0.3703; 0.1297 0.6421 0.6219; 0.1237 0.6358 0.8764; 0.0674 0.9146 0.1927; 0.1839 0.9133 0.4285; 0.0671 0.9057 0.6759; 0.1836 0.8968 0.9206; 0.3832 0.1446 0.1336; 0.3660 0.1009 0.3800; 0.3856 0.1173 0.6259; 0.3618 0.1034 0.8822; 0.4142 0.3399 0.3755; 0.3327 0.3562 0.6487; 0.4024 0.3497 0.9225; 0.3790 0.5918 0.1312; 0.3566 0.6133 0.3687; 0.3699 0.6115 0.6250; 0.3657 0.5998 0.8783; 0.3174 0.8440 0.1775; 0.4369 0.8384 0.4300; 0.3201 0.8527 0.6677; 0.4351 0.8387 0.9444; 0.6340 0.1330 0.1292; 0.6106 0.1444 0.3734; 0.6390 0.1527 0.6276; 0.6087 0.1431 0.8803; 0.5696 0.3745 0.1637; 0.6774 0.3945 0.4330; 0.5746 0.4033 0.6956; 0.6844 0.4021 0.9291; 0.6253 0.6373 0.1218; 0.6187 0.6475 0.3729; 0.6402 0.6377 0.6243; 0.6278 0.6352 0.8784; 0.5628 0.9099 0.1858; 0.6847 0.9151 0.4345; 0.5726 0.9265 0.6794; 0.6844 0.9131 0.9320; 0.8715 0.1126 0.1369; 0.8698 0.1155 0.3782; 0.8909 0.1050 0.6291; 0.8649 0.1455 0.8754; 0.8995 0.3597 0.0999; 0.9198 0.3634 0.3833; 0.8397 0.3479 0.6717; 0.8892 0.6170 0.1244; 0.8695 0.6188 0.3783; 0.8872 0.6074 0.6238; 0.8768 0.5823 0.8776; 0.8147 0.8447 0.1728; 0.9289 0.8482 0.4277; 0.8158 0.8410 0.6822; 0.9258 0.8246 0.9214"}}, "notes_on_the_results": {"doubts": ["The cell that is listed as the polar phase is strongly distorted, and lies 26% of the way to the antipolar phase. The other energies count from it."]}, "run_times": ["one phase's search with PET-MAD, and its r²SCAN+rVV10 relaxations in our DFT code, 20 runs (94 atoms): 557 to 3,834 s each on 8 vCPUs (AMD EPYC, Intel Xeon).", "tighter r²SCAN+rVV10 relaxations of the phases in our DFT code, 11 runs (94 atoms): 46 to 412 s each on 8 vCPUs (AMD EPYC, Intel Xeon).", "r²SCAN+rVV10 single points in our DFT code, with a search for lower electronic states and Bader charges (94 atoms): 1,465 s on 8 vCPUs (Intel Xeon).", "the phases, bands and saddle relaxed again in r²SCAN, in our DFT code, with steps from PET-MAD (94 atoms): 1,161 s on 8 vCPUs (Intel Xeon).", "tighter r²SCAN relaxations of the phases in our DFT code (94 atoms): 466 s on 8 vCPUs (Intel Xeon).", "r²SCAN single points in our DFT code, with a search for lower electronic states (94 atoms): 490 s on 8 vCPUs (Intel Xeon).", "the phases, bands and saddle relaxed again in PBEsol, in our DFT code, with steps from PET-MAD (94 atoms): 636 s on 8 vCPUs (AMD EPYC).", "tighter PBEsol relaxations of the phases in our DFT code (94 atoms): 228 s on 8 vCPUs (Intel Xeon).", "PBEsol single points in our DFT code, with a search for lower electronic states (94 atoms): 278 s on 8 vCPUs (Intel Xeon).", "the phases, bands and saddle relaxed again in LDA, in our DFT code, with steps from PET-MAD (94 atoms): 571 s on 8 vCPUs (AMD EPYC).", "tighter LDA relaxations of the phases in our DFT code (94 atoms): 205 s on 8 vCPUs (Intel Xeon).", "LDA single points in our DFT code, with a search for lower electronic states (94 atoms): 224 s on 8 vCPUs (Intel Xeon).", "HSE06 single points in our DFT code, with a search for lower electronic states (94 atoms): 1,510 s on 16 vCPUs (AMD EPYC).", "r²SCAN+rVV10 single points in our DFT code, with a search for lower electronic states (94 atoms): 300 s on 16 vCPUs (Intel Xeon)."]}